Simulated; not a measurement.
{"formula": "Ti2VPtN", "space_group": "P4/mmm", "property": "magnetic ground state among collinear orders", "method": {"name": "r²SCAN", "program": "dft", "known_error": "On metals of V to Ni other than oxides and halides in our tests, it told rightly whether a magnet has a net moment or is an antiferromagnet in 82 of 96, made strong magnets' net moments 14% too large on average, and gave moments to 13 of 22 that have no magnetic order. Its competing phases and elements may have used any of our builds. Put on one zero, their energies agreed within 0.13 meV per atom in nine of ten, but about one magnetic run in fifty ended in another state."}, "notes": ["The moments are spins alone, and a site's is that within a sphere whose radius is about 0.4 of its atom's shortest bond.", "The values with spin–orbit coupling rest on a further run, with no atom moved and the spins started along c. All the others leave it out.", "Plain r²SCAN's moments in the antiferromagnetic metals that we tested were about right where the measured ones are large, but 1 to 2 μB too high where those are about 2 μB or less. Plain r²SCAN also gives moments, small or large, to many metals that have no magnetic order."], "caution": "Some of these results are doubtful; see the notes after them.", "values": {"magnetic_order": "antiferromagnetic", "kind_of_order_is_decided_in_this_method": true, "net_moment_μB_per_formula_unit": 0.0, "site_moments_μB": {"V": [1.22, -1.22], "Pt": [0.06, -0.06]}, "with_spin_orbit": {"sizes_of_spin_moments_μB": {"V": 1.23}}, "without_it_on_the_same_k_points": {"sizes_of_spin_moments_μB": {"V": 1.23}}, "list_of_orders": [{"order": "the ground state's order (spins opposed in all of the V–V pairs at 3.89 Å and none at 4.11 Å)", "energy_meV_per_magnetic_atom": -132}, {"order": "spins opposed in all of the V–V pairs at 3.89 Å and half at 4.11 Å", "energy_meV_per_magnetic_atom": -111}, {"order": "spins opposed in all of the V–V pairs at 3.89 Å and all at 4.11 Å", "energy_meV_per_magnetic_atom": -67}, {"order": "parallel spins (1.0 μB on V)", "energy_meV_per_magnetic_atom": 0}]}, "structure": {"cell": {"a": 4.116, "c": 3.894}, "sites": [["Ti", "2e", 0, 0.5, 0.5], ["V", "1a", 0, 0, 0], ["Pt", "1c", 0.5, 0.5, 0], ["N", "1b", 0, 0, 0.5]], "relaxed_in": "r²SCAN", "starting_structure": "a calculated one from the Alexandria database"}, "ground_state": {"method": "r²SCAN", "program": "dft", "energy_above_hull_meV_per_atom": 0}, "notes_on_the_results": {"notes": ["By their coarse meshes of k-points, the list's energies can be several meV off.", "Spins are opposed in all of the V–V pairs at 3.89 Å and in none at 4.12 Å. The spins form alternating (001) layers, 3.9 Å apart. The pairs that N bridges at over 140° are V–N–V at 3.89 Å (180°), all opposed.", "This is the lowest state found from seven collinear starts. The list's distances and energies, per V, are from rougher runs with fewer k-points, on the structure relaxed from parallel spins. With the two compared states relaxed and with the full k-points, this state lies 132 meV per V below parallel spins. The list leaves out further states, from +1.5 up."]}}